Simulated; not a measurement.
{"formula": "Ag2CuRhCl6", "space_group": "P1", "property": "spin–orbit splittings at the band edges", "method": {"name": "r²SCAN with spin–orbit coupling", "program": "dft", "known_error": "In our tests on 11 semiconductors with no atom heavier than tellurium, r²SCAN's split-off energies were typically 5% under the measured ones (in Carrier and Wei, arXiv:cond-mat/0403409), while its gaps are usually too narrow, and its spin splittings have had only one test against measurement (Sakano et al., arXiv:1205.3005)."}, "notes": ["The bands, and so the gap, were made self-consistent with spin–orbit coupling, with no atom moved.", "Coordinates of k are in the reciprocal axes of the conventional cell.", "The remaining notes are on the crystal's structure and ground state.", "r²SCAN binds monovalent Cu in halides too weakly against divalent Cu and the metal, by 0.3 to 0.5 eV for each Cu atom in our tests against measurement. So it makes the real CuCl, CuBr and CuI unstable, and halides with less Cu too stable.", "r²SCAN+rVV10 puts Cu's and Ag's filled d levels too high, so such a compound's gap is typically 1 to 2 eV too narrow, and can close."], "caution": "Some of these results are doubtful; see the notes after them.", "structure": {"cell": {"a": 6.067, "b": 6.685, "c": 6.545, "alpha": 119.86, "beta": 102.94, "gamma": 101.33}, "sites": [["Ag", "1a", 0, 0, 0], ["Ag", "1a", 0.271, 0.7807, 0.452], ["Cu", "1a", 0.5025, 0.1895, 0.1914], ["Rh", "1a", 0.2007, 0.4166, 0.7517], ["Cl", "1a", -0.0555, 0.0317, 0.625], ["Cl", "1a", -0.0536, 0.3656, 0.3835], ["Cl", "1a", -0.0219, 0.6105, 0.982], ["Cl", "1a", 0.4294, 0.2152, 0.5263], ["Cl", "1a", 0.458, 0.4801, 0.1248], ["Cl", "1a", 0.4652, 0.8059, 0.8689]], "relaxed_in": "r²SCAN+rVV10", "starting_structure": "a calculated one from the Alexandria database"}, "values": {"r²SCAN_gap_without_the_coupling_eV": 1.08, "r²SCAN_gap_with_the_coupling_eV": 1.07, "valence_top_at": "near k = (−0.54, 0.12, 0.42)", "conduction_bottom_at": "near k = (0.48, 0.52, −0.5)", "valence_spin_splitting_meV": 20, "valence_spin_splitting_coefficient_α_eV_Å": 0.12, "conduction_spin_splitting_meV": 2, "conduction_spin_splitting_coefficient_α_eV_Å": "under 0.05"}, "ground_state": {"method": "r²SCAN+rVV10", "program": "dft", "energy_above_hull_meV_per_atom": 10, "magnetic_order": "none"}, "notes_on_the_results": {"notes": ["r²SCAN's gap with the coupling, 1.07 eV, is well under HSE06's with spin–orbit coupling, 2.21, which can make the spin splittings many times too large.", "Without the coupling, neither edge is a threefold level that lies clear of the other bands, so no split-off energy is given.", "Spins at the valence edge: the band's two branches lie 20 meV apart. The edge lies 0.124 Å⁻¹ from the zone-boundary point k = (0.5, 0, −0.5), where time reversal makes them meet, and 8.5 meV higher than the band there. Near that point they part by 2αk, with a linear coefficient α of 0.12 eV Å roughly along [2 0 3] and under 0.05 across it. The spins mix Rashba's pattern with a radial one. Their component along any one axis makes up at most 78% of their squared length, with each direction of k weighted by its splitting squared. Rashba's pattern makes up 71% of the spins' squared length, with the same weights.", "Spins at the conduction edge: the band's two branches lie 2.1 meV apart. The edge lies 0.027 Å⁻¹ from the zone-boundary point k = (0.5, 0.5, −0.5), where time reversal makes them meet, and under 1 meV lower than the band there. Near that point they have no splitting that is linear in k, or one with a coefficient under 0.05 eV Å. The fit gives about 0.048, which is too small to be resolved here.", "The remaining notes are on the crystal's structure and ground state.", "The crystal's relaxation moved far from the starting structure.", "The crystal's strongest bonds, judged by their lengths, formed layers before its relaxation, and now form a three-dimensional network."]}, "run_times": {"this_property": ["r²SCAN single point (10 atoms, 4×4×4 k-mesh): 15 s on 4 vCPUs (Intel Xeon).", "r²SCAN single point (10 atoms, 6×6×6 k-mesh): 10 s on 16 vCPUs (AMD EPYC).", "r²SCAN single point with band energies, 2 runs (10 atoms, 4×4×4 k-mesh): 14 s (bands at 160 k-points) and 21 s (bands at 88 k-points) on 16 vCPUs (Intel Xeon).", "r²SCAN single point with band energies (10 atoms, 4×4×4 k-mesh, bands at 15 k-points): 33 s on 4 vCPUs (Intel Xeon).", "r²SCAN+SOC single point with band energies (10 atoms, 4×4×4 k-mesh, with a search for the band edges over many further k-points): 84 s on 16 vCPUs (Intel Xeon).", "Together these used 38 vCPU-minutes."]}}